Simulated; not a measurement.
{"formula": "TiTa5Ir2", "space_group": "P-4m2", "property": "orbital make-up of the electronic states", "method": {"name": "r²SCAN, with Löwdin's projections of the states", "program": "our DFT code", "known_error": "In our tests on 61 crystals, our DFT code and VASP agreed within 0.05 eV on a centre and 1 point on a share nine times in ten, but another choice of orbitals often changes a share by 10 to 60% of itself, and typically moves a centre by 0.1 eV, or by 0.3 for an early metal's d and 0.7 for a metal's p."}, "notes": ["Our DFT code projects the states on free atoms' orbitals, made orthogonal by Löwdin's method, and our own script averages over energy, so counts and shares are approximate.", "A shell's centre is the mean energy of the middle 80% of its filled states, over all its element's atoms, and its marks are the means around their 10% and 90% points. Its count includes its share of the bonds, so a formally empty shell has one too.", "Energies are from the Fermi level, and states are counted down to −12 eV, or −17 for Ti 3d and Ta 5d. A shell may have gaps between its marks, so its centre is a mean and needn't be a level. Weight in a distant band can pull a mark far out, and the centre too.", "Densities of states are of both spins, and are converged to about 5%, except beside narrow peaks and in dips. Those at the Fermi level are averaged over about 0.1 eV, so beside a steep edge they take in its tail.", "The rest of the states lies in shells that aren't named, such as most elements' outer s, or in no orbital, as between the atoms. Most metals' empty p shells aren't projected on, so their neighbours' counts and shares take in part of that weight.", "These states are calculated without spin–orbit coupling, which would split Ir 5d and Ta 5d."], "structure": {"cell": {"a": 5.128, "c": 5.084}, "sites": [["Ti", "1a", 0, 0, 0], ["Ta", "1d", 0, 0, 0.5], ["Ta", "4k", 0.2501, 0.5, 0.2471], ["Ir", "2g", 0, 0.5, 0.749]], "relaxed_in": "r²SCAN", "starting_structure": "a calculated one from the Open Quantum Materials Database"}, "values": {"filled_shells": {"Ti 3d": {"electrons_per_atom": 2.9, "centre_eV": -1.68, "lower_mark_eV": -4.4, "upper_mark_eV": -0.4}, "Ta 5d": {"electrons_per_atom": 4.0, "centre_eV": -2.4, "lower_mark_eV": -5.0, "upper_mark_eV": -0.6}, "Ir 5d": {"electrons_per_atom": 7.8, "centre_eV": -3.54, "lower_mark_eV": -4.9, "upper_mark_eV": -1.6}}, "states_at_the_fermi_level_per_eV_per_atom": 0.51, "mean_states_per_eV_per_atom_in_ranges_from_the_fermi_level": {"−1.5 to 0 eV": 0.94, "−0.3 to 0 eV": 0.64, "0 to 0.3 eV": 0.36, "0 to 1.5 eV": 0.77}, "shares_at_the_fermi_level_percent": {"Ta 5d": 56, "Ti 3d": 16, "Ir 5d": 15, "the rest": 13}, "states_at_the_fermi_level_per_eV_per_atom_of_its_element": {"Ti 3d": 0.64, "Ta 5d": 0.45, "Ir 5d": 0.3}}, "ground_state": {"method": "r²SCAN", "program": "our DFT code", "energy_above_hull_meV_per_atom": 0, "magnetic_order": "none"}, "notes_on_the_results": {"notes": ["Within 1.5 eV of the Fermi level the density of states, per eV and atom and averaged over about 0.1 eV, is highest (1.35) at the lower end of that range. Within 1.5 eV of the Fermi level it is lowest (0.35) at +0.30 eV."]}, "run_times": {"this_property": ["Our DFT code, r²SCAN single point with density of states (8 atoms, 7×7×7 k-mesh, 13×13×13 k-mesh for the density of states): 24 s on 16 vCPUs (AMD EPYC)."]}}